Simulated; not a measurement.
{"series": "Competing phases: rutile TiO₂ with n times 1 Si for Ti, with its cations in a quasi-random order, stress-free", "what_changes": "the share", "about": "These values are gathered from the members' own records, and the series may have further members that aren't given here. A pair of members is compared in the methods that have both. The methods disagree on it if two put it in opposite orders, each by more than any stated margin, and it's otherwise too close to tell if one is within that margin. Signs are counted likewise. A percentage is null where the mean size is within the margin. Agreement between methods doesn't show that they're right.", "quantities": [{"quantity": "the anatase phase's energy over the rutile one's, in meV per formula unit", "methods_and_checks": [{"for": ["n = 0"], "about": "DFT in VASP at 0 K, in small ordered cells, from structures that the learned potential PET-MAD proposed. Each functional has its own relaxations, but for HSE06, which is on the r²SCAN+rVV10 structures. Of the checks against measurements that bear on such cells, r²SCAN+rVV10 passed none and missed 1, as the members' records say. Every method here puts undoped anatase, brookite and α-PbO₂-type TiO₂ below rutile, though all three are measured to lie above it."}, {"for": ["n = 1 in 16 formula units, Ti₁₅SiO₃₂", "n = 1 in 8 formula units, Ti₇SiO₁₆", "n = 2 in 8 formula units, Ti₆Si₂O₁₆", "n = 3 in 8 formula units, Ti₅Si₃O₁₆", "n = 4 in 8 formula units, Ti₄Si₄O₁₆"], "about": "DFT in VASP at 0 K, in small ordered cells, from structures that the learned potential PET-MAD proposed. Each functional has its own relaxations, but for HSE06, which is on the r²SCAN+rVV10 structures. Of the checks against measurements that bear on such cells, r²SCAN+rVV10 passed none and missed 1, as the members' records say. A doped cell is one arrangement in one shape of cell, either of which can decide the sign of a change. Every method here puts undoped anatase, brookite and α-PbO₂-type TiO₂ below rutile, though all three are measured to lie above it."}], "members": [{"member": "n = 0", "r²SCAN+rVV10": -4.3, "PBEsol": -62.8, "LDA": -34.6, "HSE06": -91.3}, {"member": "n = 1 in 16 formula units, Ti₁₅SiO₃₂", "r²SCAN+rVV10": 5.7, "PBEsol": -51.5, "LDA": -23.2, "HSE06": -80.5}, {"member": "n = 1 in 8 formula units, Ti₇SiO₁₆", "r²SCAN+rVV10": 5.3, "PBEsol": -50.8, "LDA": -23.5, "HSE06": -78.4}, {"member": "n = 2 in 8 formula units, Ti₆Si₂O₁₆", "note": "As the cell repeats, its added Si atoms form endless rows of sites under 4.7 Å apart.", "r²SCAN+rVV10": 20.4, "PBEsol": -37.4, "LDA": -14.1, "HSE06": -54.0}, {"member": "n = 3 in 8 formula units, Ti₅Si₃O₁₆", "note": "As the cell repeats, its added Si atoms form endless rows of sites under 4.7 Å apart.", "r²SCAN+rVV10": 46.7, "PBEsol": -8.2, "LDA": 22.9, "HSE06": -18.2}, {"member": "n = 4 in 8 formula units, Ti₄Si₄O₁₆", "note": "As the cell repeats, its added Si atoms form an endless network of sites under 4.7 Å apart.", "r²SCAN+rVV10": 68.6, "PBEsol": 17.6, "LDA": 51.3, "HSE06": -10.6}], "agreement": {"margin": 1.5, "all methods": {"on_each_member's_sign": {"agree": 1, "disagree": 5}, "on_each_pair's_order": {"agree": 14, "disagree": 0, "too_close_to_tell": 1}}, "PBEsol against r²SCAN+rVV10": {"on_each_member's_sign": {"agree": 2, "disagree": 4}, "on_each_pair's_order": {"agree": 14, "disagree": 0, "too_close_to_tell": 1}, "mean_difference": -55.9, "mean_absolute_difference_as_percent_of_the_mean_size": 222.2, "mean_absolute_difference_in_changes_between_members_as_percent_of_their_mean_size": 9.4}, "LDA against r²SCAN+rVV10": {"on_each_member's_sign": {"agree": 3, "disagree": 3}, "on_each_pair's_order": {"agree": 14, "disagree": 0, "too_close_to_tell": 1}, "mean_difference": -27.3, "mean_absolute_difference_as_percent_of_the_mean_size": 108.3, "mean_absolute_difference_in_changes_between_members_as_percent_of_their_mean_size": 21.0}, "HSE06 against r²SCAN+rVV10": {"on_each_member's_sign": {"agree": 1, "disagree": 5}, "on_each_pair's_order": {"agree": 14, "disagree": 0, "too_close_to_tell": 1}, "mean_difference": -79.2, "mean_absolute_difference_as_percent_of_the_mean_size": 314.8, "mean_absolute_difference_in_changes_between_members_as_percent_of_their_mean_size": 29.9}}}, {"quantity": "the brookite phase's energy over the rutile one's, in meV per formula unit", "methods_and_checks": [{"for": ["n = 0"], "about": "DFT in VASP at 0 K, in small ordered cells, from structures that the learned potential PET-MAD proposed. Each functional has its own relaxations, but for HSE06, which is on the r²SCAN+rVV10 structures. Of the checks against measurements that bear on such cells, r²SCAN+rVV10 passed none and missed 1, as the members' records say. Every method here puts undoped anatase, brookite and α-PbO₂-type TiO₂ below rutile, though all three are measured to lie above it."}, {"for": ["n = 1 in 16 formula units, Ti₁₅SiO₃₂", "n = 1 in 8 formula units, Ti₇SiO₁₆", "n = 2 in 8 formula units, Ti₆Si₂O₁₆", "n = 3 in 8 formula units, Ti₅Si₃O₁₆", "n = 4 in 8 formula units, Ti₄Si₄O₁₆"], "about": "DFT in VASP at 0 K, in small ordered cells, from structures that the learned potential PET-MAD proposed. Each functional has its own relaxations, but for HSE06, which is on the r²SCAN+rVV10 structures. Of the checks against measurements that bear on such cells, r²SCAN+rVV10 passed none and missed 1, as the members' records say. A doped cell is one arrangement in one shape of cell, either of which can decide the sign of a change. Every method here puts undoped anatase, brookite and α-PbO₂-type TiO₂ below rutile, though all three are measured to lie above it."}], "members": [{"member": "n = 0", "r²SCAN+rVV10": -15.7, "PBEsol": -41.3, "LDA": -31.4, "HSE06": -40.8}, {"member": "n = 1 in 16 formula units, Ti₁₅SiO₃₂", "r²SCAN+rVV10": -10.1, "PBEsol": -34.5, "LDA": -25.4, "HSE06": -33.6}, {"member": "n = 1 in 8 formula units, Ti₇SiO₁₆", "r²SCAN+rVV10": -18.9, "PBEsol": -41.8, "LDA": -34.4, "HSE06": -40.8}, {"member": "n = 2 in 8 formula units, Ti₆Si₂O₁₆", "note": "As the cell repeats, its added Si atoms form endless rows of sites under 4.7 Å apart.", "r²SCAN+rVV10": -19.7, "PBEsol": -46.7, "LDA": -43.7, "HSE06": -32.3}, {"member": "n = 3 in 8 formula units, Ti₅Si₃O₁₆", "note": "As the cell repeats, its added Si atoms form endless rows of sites under 4.7 Å apart.", "r²SCAN+rVV10": 14.2, "PBEsol": -12.6, "LDA": -3.6, "HSE06": 0.8}, {"member": "n = 4 in 8 formula units, Ti₄Si₄O₁₆", "note": "As the cell repeats, its added Si atoms form an endless network of sites under 4.7 Å apart.", "r²SCAN+rVV10": 13.1, "PBEsol": -6.3, "LDA": 2.7, "HSE06": -7.3}], "agreement": {"margin": 1.5, "all methods": {"on_each_member's_sign": {"agree": 4, "disagree": 2}, "on_each_pair's_order": {"agree": 10, "disagree": 3, "too_close_to_tell": 2}}, "PBEsol against r²SCAN+rVV10": {"on_each_member's_sign": {"agree": 4, "disagree": 2}, "on_each_pair's_order": {"agree": 12, "disagree": 0, "too_close_to_tell": 3}, "mean_difference": -24.3, "mean_absolute_difference_as_percent_of_the_mean_size": 159.3, "mean_absolute_difference_in_changes_between_members_as_percent_of_their_mean_size": 18.8}, "LDA against r²SCAN+rVV10": {"on_each_member's_sign": {"agree": 5, "disagree": 1}, "on_each_pair's_order": {"agree": 13, "disagree": 0, "too_close_to_tell": 2}, "mean_difference": -16.4, "mean_absolute_difference_as_percent_of_the_mean_size": 107.6, "mean_absolute_difference_in_changes_between_members_as_percent_of_their_mean_size": 27.9}, "HSE06 against r²SCAN+rVV10": {"on_each_member's_sign": {"agree": 4, "disagree": 1, "too_close_to_tell": 1}, "on_each_pair's_order": {"agree": 10, "disagree": 1, "too_close_to_tell": 4}, "mean_difference": -19.5, "mean_absolute_difference_as_percent_of_the_mean_size": 127.5, "mean_absolute_difference_in_changes_between_members_as_percent_of_their_mean_size": 34.8}}}, {"quantity": "the α-PbO₂-type phase's energy over the rutile one's, in meV per formula unit", "methods_and_checks": [{"for": ["n = 0"], "about": "DFT in VASP at 0 K, in small ordered cells, from structures that the learned potential PET-MAD proposed. Each functional has its own relaxations, but for HSE06, which is on the r²SCAN+rVV10 structures. Of the checks against measurements that bear on such cells, r²SCAN+rVV10 passed none and missed 1, as the members' records say. Every method here puts undoped anatase, brookite and α-PbO₂-type TiO₂ below rutile, though all three are measured to lie above it."}, {"for": ["n = 1 in 16 formula units, Ti₁₅SiO₃₂", "n = 1 in 8 formula units, Ti₇SiO₁₆", "n = 2 in 8 formula units, Ti₆Si₂O₁₆", "n = 3 in 8 formula units, Ti₅Si₃O₁₆", "n = 4 in 8 formula units, Ti₄Si₄O₁₆"], "about": "DFT in VASP at 0 K, in small ordered cells, from structures that the learned potential PET-MAD proposed. Each functional has its own relaxations, but for HSE06, which is on the r²SCAN+rVV10 structures. Of the checks against measurements that bear on such cells, r²SCAN+rVV10 passed none and missed 1, as the members' records say. A doped cell is one arrangement in one shape of cell, either of which can decide the sign of a change. Every method here puts undoped anatase, brookite and α-PbO₂-type TiO₂ below rutile, though all three are measured to lie above it."}], "members": [{"member": "n = 0", "r²SCAN+rVV10": -26.6, "PBEsol": -22.4, "LDA": -28.5, "HSE06": -6.2}, {"member": "n = 1 in 16 formula units, Ti₁₅SiO₃₂", "r²SCAN+rVV10": -20.1, "PBEsol": -15.6, "LDA": -23.3, "HSE06": 0.9}, {"member": "n = 1 in 8 formula units, Ti₇SiO₁₆", "r²SCAN+rVV10": -27.9, "PBEsol": -23.3, "LDA": -33.7, "HSE06": -5.0}, {"member": "n = 2 in 8 formula units, Ti₆Si₂O₁₆", "note": "As the cell repeats, its added Si atoms form endless rows of sites under 4.7 Å apart.", "r²SCAN+rVV10": -25.6, "PBEsol": -26.5, "LDA": -42.8, "HSE06": 2.9}, {"member": "n = 3 in 8 formula units, Ti₅Si₃O₁₆", "note": "As the cell repeats, its added Si atoms form endless rows of sites under 4.7 Å apart.", "r²SCAN+rVV10": 31.8, "PBEsol": 28.5, "LDA": 18.4, "HSE06": 59.3}, {"member": "n = 4 in 8 formula units, Ti₄Si₄O₁₆", "note": "As the cell repeats, its added Si atoms form an endless network of sites under 4.7 Å apart.", "r²SCAN+rVV10": 2.4, "PBEsol": 5.3, "LDA": -6.8, "HSE06": 24.1}], "agreement": {"margin": 1.5, "all methods": {"on_each_member's_sign": {"agree": 3, "disagree": 2, "too_close_to_tell": 1}, "on_each_pair's_order": {"agree": 11, "disagree": 3, "too_close_to_tell": 1}}, "PBEsol against r²SCAN+rVV10": {"on_each_member's_sign": {"agree": 6, "disagree": 0}, "on_each_pair's_order": {"agree": 12, "disagree": 1, "too_close_to_tell": 2}, "mean_difference": 2.0, "mean_absolute_difference_as_percent_of_the_mean_size": 15.2, "mean_absolute_difference_in_changes_between_members_as_percent_of_their_mean_size": 14.6}, "LDA against r²SCAN+rVV10": {"on_each_member's_sign": {"agree": 5, "disagree": 1}, "on_each_pair's_order": {"agree": 12, "disagree": 1, "too_close_to_tell": 2}, "mean_difference": -8.45, "mean_absolute_difference_as_percent_of_the_mean_size": 37.7, "mean_absolute_difference_in_changes_between_members_as_percent_of_their_mean_size": 28.3}, "HSE06 against r²SCAN+rVV10": {"on_each_member's_sign": {"agree": 4, "disagree": 1, "too_close_to_tell": 1}, "on_each_pair's_order": {"agree": 12, "disagree": 1, "too_close_to_tell": 2}, "mean_difference": 23.7, "mean_absolute_difference_as_percent_of_the_mean_size": 105.7, "mean_absolute_difference_in_changes_between_members_as_percent_of_their_mean_size": 15.7}}}]}